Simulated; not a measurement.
{"property": "capture of carriers at a defect's level", "host": "monoclinic HfO₂", "formula": "HfO2", "space_group": "P2_1/c", "defect": "Au on a site of Hf", "symbol": "Au_Hf", "level": "(-1/-2)", "series": ["Capture at the levels of Au_Hf in monoclinic HfO₂", "Capture at the (-1/-2) level of Au_Hf in monoclinic HfO₂, alone and with a neighbouring defect", "Capture at the (-1/-2) level of defects on a site of Hf in monoclinic HfO₂", "Capture at the (-1/-2) level of Au on a cation's site, in several hosts"], "method": "Every value is calculated by DFT, and not measured, in our plane-wave PAW DFT code. Each is under its method's name: the screened hybrid HSE06; DD-r²SCAN, which is r²SCAN with a share of 1/ε∞ = 0.22 of unscreened exact exchange; the middle-range hybrid HISS; or plain r²SCAN, whose gap is too narrow. The cell has 144 sites, on r²SCAN's lattice, with one mean-value k-point and smooth cutoffs centred on 510 eV (HSE06 and HISS) and 540 eV (DD-r²SCAN and r²SCAN). Each charge's start came from a search of many sites, shapes and spins in r²SCAN and HSE06. HSE06 relaxed those starts. To find two states that a downhill path joins, one charge's structure is then given the other charge and relaxed. Each method relaxed both states at those spins, and followed each along the line through the minima, with closed shells kept unpolarised. Lower electronic states were searched for at both minima's structures, and not at the other points. The points take a looser SCF tolerance than the default, which moved a test's energy by under 0.2 meV. Where the carrier leaves its orbital on the defect, the difference of the two curves is extended as a straight line. Levels have Kumagai and Oba's correction (Phys. Rev. B 89, 195205), and count from that method's own band edges. The ions beyond the cell are added, as a second vibration that a point charge displaces, to the relaxation energies, Huang–Rhys factors, light, barriers and cross-sections. Cross-sections follow Alkauskas, Yan and Van de Walle (Phys. Rev. B 90, 075202), on each method's anharmonic curves. All take HSE06's electron–phonon coupling with the bands within 26 meV of the edge, uncorrected for the cell's charge, and a point charge's Sommerfeld factor at HSE06's harmonic mean mass. That analysis is by our own code. There is no spin–orbit coupling, dispersion term, vibrational entropy or narrowing of the gap by vibrations.", "lab_check": {"result": "This kind missed most of the marks that were set before it was compared with measurements. Only its levels passed. The figures are HSE06's, mostly for Si, Ge and GaN, and no gate oxide or silicon nitride was checked.", "levels": "Passed in HSE06 and DD-r²SCAN, and missed in the other two. 55 of 57 were found, and missed by 0.13 eV on average (10% of the gap), and by up to 0.67. DD-r²SCAN's missed by 0.13, HISS's by 0.18 and r²SCAN's by 0.28. Differences within a host missed by 0.14 eV, which is 90% of their mean size, though those over 0.2 eV had the right sign in 93% of pairs. The only three in oxides (Ga₂O₃ and ZnO) were all about 0.4 eV too shallow (34 to 71% of their depth). HSE06's gaps of GaN and AlN are 8% too narrow, and the other hybrids' 5 to 16% too wide. Oxides' gaps may be further off.", "relaxation_energies": "Missed. 20 were too large by 0.17 eV on average (53% of the measured mean), as an offset and not a factor, and the other hybrids' were larger still. In GaN about 0.07 eV of that comes from how the measured ones are defined. Changes within a host were good to 28%, and those over 0.1 eV had the right sign in 96% of pairs. Ten phonon energies were 37% too low, largely as they leave out the ions beyond the cell.", "light": "Missed. All 16 energies were too low, by 0.45 eV on average (17%; DD-r²SCAN's missed by 12% and HISS's by 11%) and by up to 1.3 in ZnO, though changes over 0.2 eV within a host all had the right sign. Ten widths in GaN were within 11% on average, but their order was unreliable.", "cross_sections": "Missed badly. 30 of 44 got a value. The 16 that release under three times their relaxation energy were off by a median factor of 10, and by up to 10⁵. The other 14 were off by a median factor of about 6,000, and by up to 10¹⁰ or more, nearly all too low, as were all 7 at attractive centres.", "barriers": "Missed. The cross-sections' own had a value for only 11, which missed by 0.02 eV on average, or as much as their size. Of the 16 classical barriers on the curves, 8 were under 0.1 eV, and the rest were 0.12 to 2.3 eV. So a high barrier or a small cross-section here doesn't show that the real capture is slow."}, "known_error": "A random sample, of 69 levels of 25 defects, was repeated in HSE06 in a cell about twice as large, at one k-point. In gaps over 2 eV the levels moved by 0.3% of the gap on average, the relaxation energies by 1.5% of their mean and the barriers by 5% of theirs. In narrower gaps those were 1.3%, 7% and 27%, the last mostly in a few cases. Cross-sections typically moved under twofold, but at worst by over 10⁵ (in Ge). By the later, fuller set of those repeats, about one in nine distances between the minima, and one in seven Huang–Rhys factors, moved by 10% or more. Searching 26 crossings in all coordinates changed their barriers by about 20% of their mean, and lowered 5 by over 0.1 eV. In a small cell, VASP's HSE06 repeated 172 sums of the two relaxation energies to 0.3% of their mean in the wider gaps, and to 0.5% in the narrower. In one more it ended in another electronic state, and was 55% higher. A barrier that rests on an extended curve is rough. Searching 47 defects again, with three times the random moves, found a state that was over 0.1 eV lower at 5 of their 154 stable charges (3%), all in oxides.", "definitions": "Q is the mass-weighted distance along the straight line from the higher charge's minimum (x = 0) to the lower's (x = 1). A charge's relaxation energy is its energy at the other's structure above its own minimum. Its phonon energy is from the cell's curvature along Q about that minimum, and its Huang–Rhys factor counts the phonons in its relaxation. A barrier on the curves is the least classical energy at which the two states meet, with the carrier at its band's edge. Tunnelling or a crossing off the line can make a real activation energy far lower, and a repulsive centre's field adds to it. Marcus's is (released − λ)²/4λ, for the mean relaxation energy λ, where the two are within twofold. A capture is inverted if it releases more than the final charge's relaxation energy. Light's energies are vertical ones, between the level and that band's edge. They're given where they lie in the gap and both charges keep the carrier on the defect, and don't show that it glows. A width is at half height, for a Gaussian. It takes one vibration along the line for all those in the cell, and so is narrower than they would give wherever soft and stiff ones both take part. A cross-section is for direct capture by many phonons alone, into one final structure, and is the coefficient over √(3kT/m), with the density-of-states mass. It leaves out capture through excited or hydrogen-like states, other vibrations, Auger capture and light, so a real one can be far larger. The carrier is taken to be in its band, though many oxides trap holes by themselves. A host's atom between the sites, with an empty site beside it, has sometimes just swung aside by about 1 Å, with its bonds whole. A small v is a vacancy.", "notes_with_values_in_HSE06_unless_they_name_another_method": ["In this host HSE06 traps a hole with no defect, about 0.11 eV from its band's edge. So a defect binds one only by as much as its level is deeper than that."], "band_gap_eV": {"HSE06": 5.72, "DD-r²SCAN": 6.58, "HISS": 6.58, "r²SCAN": 4.59}, "level_above_valence_band_eV": {"HSE06": 3.39, "DD-r²SCAN": 3.73, "HISS": 3.94, "r²SCAN": 2.68}, "distance_between_the_minima_u½Å": {"HSE06": 2.48, "DD-r²SCAN": 2.56, "HISS": 2.69, "r²SCAN": 2.33}, "longest_move_of_an_atom_Å": {"HSE06": 0.17, "DD-r²SCAN": 0.17, "HISS": 0.17, "r²SCAN": 0.16}, "part_of_each_relaxation_energy_from_ions_beyond_the_cell_eV": 0.28, "states": [{"charge": -1, "net_spin_μB": 0, "structure_in_HSE06": "One Au lies 0.77 Å from a 7-fold site of Hf, with 4 O at 1.94 to 2.01 Å.", "relaxation_energy_eV": {"HSE06": 1.34, "DD-r²SCAN": 1.38, "HISS": 1.5, "r²SCAN": 1.18}, "phonon_energy_meV": {"HSE06": 41, "DD-r²SCAN": 41, "HISS": 41, "r²SCAN": 40}, "Huang_Rhys_factor": {"HSE06": 29.0, "DD-r²SCAN": 30.0, "HISS": 33.0, "r²SCAN": 26.0}}, {"charge": -2, "net_spin_μB": 1, "structure_in_HSE06": "One Au lies 0.67 Å from a 7-fold site of Hf, with 4 O at 2.05 to 2.22 Å.", "relaxation_energy_eV": {"HSE06": 1.39, "DD-r²SCAN": 1.44, "HISS": 1.55, "r²SCAN": 1.23}, "phonon_energy_meV": {"HSE06": 37, "DD-r²SCAN": 37, "HISS": 36, "r²SCAN": 37}, "Huang_Rhys_factor": {"HSE06": 33.0, "DD-r²SCAN": 35.0, "HISS": 38.0, "r²SCAN": 29.0}}], "electron_capture": {"reaction": "Au_Hf(-1) + e⁻ → Au_Hf(-2)", "centre": "repulsive", "energy_released_eV": {"HSE06": 2.33, "DD-r²SCAN": 2.85, "HISS": 2.64, "r²SCAN": 1.9}, "Marcus's_barrier_eV": {"HSE06": 0.17, "DD-r²SCAN": 0.37, "HISS": 0.2, "r²SCAN": 0.1}, "emitted_light_eV": {"HSE06": 0.94, "DD-r²SCAN": 1.41, "HISS": 1.09, "r²SCAN": 0.67}, "its_width_at_0_K_eV": {"HSE06": 0.61, "DD-r²SCAN": 0.62, "HISS": 0.64}, "absorbed_light_that_frees_the_carrier_eV": {"HSE06": 3.67, "DD-r²SCAN": 4.23, "HISS": 4.14, "r²SCAN": 3.08}, "doubts_on_the_cross_section": "The coupling along the line is very weak, as it is where symmetry forbids it, so other vibrations, or a band just past the edge, may carry the capture. With the coupling at Au_Hf(-1) instead, HSE06 gives 1.8e-22 cm².", "direct_multiphonon_cross_section_at_300_K_cm²": {"HSE06": 1.8e-20, "DD-r²SCAN": 2.1e-22, "HISS": 8.6e-21, "r²SCAN": 9.8e-20}, "its_range_among_the_hybrids_in_decades": 1.9, "in_HSE06": {"coupling_eV_per_u½Å": 0.003, "coupling_taken_at": "Au_Hf(-2)", "Sommerfeld_factor_at_300_K": 0.009, "coefficient_at_300_K_cm³_per_s": 1.7e-13, "cross_section_cm²": {"150 K": 2e-21, "450 K": 7.3e-20}, "its_activation_energy_near_300_K_eV": 0.09}}, "hole_capture": {"reaction": "Au_Hf(-2) + h⁺ → Au_Hf(-1)", "centre": "attractive", "energy_released_eV": {"HSE06": 3.39, "DD-r²SCAN": 3.73, "HISS": 3.94, "r²SCAN": 2.68}, "Marcus's_barrier_eV": {"HSE06": 0.76, "DD-r²SCAN": 0.95, "HISS": 0.95, "r²SCAN": 0.46}, "emitted_light_eV": {"HSE06": 2.05, "DD-r²SCAN": 2.35, "HISS": 2.43, "r²SCAN": 1.51}, "its_width_at_0_K_eV": {"HSE06": 0.57, "DD-r²SCAN": 0.57, "HISS": 0.59, "r²SCAN": 0.53}, "absorbed_light_that_frees_the_carrier_eV": {"HSE06": 4.78, "DD-r²SCAN": 5.17, "HISS": 5.48, "r²SCAN": 3.91}, "doubts_on_the_cross_section": "An attractive centre often captures much faster through its hydrogen-like states.", "direct_multiphonon_cross_section_at_300_K_cm²": {"HSE06": 2.1e-23, "DD-r²SCAN": "under 1e-24", "HISS": "under 1e-24", "r²SCAN": 3.1e-20}, "in_HSE06": {"coupling_eV_per_u½Å": 0.0041, "coupling_taken_at": "Au_Hf(-1)", "Sommerfeld_factor_at_300_K": 30.0, "coefficient_at_300_K_cm³_per_s": 1.4e-16, "cross_section_cm²": {"150 K": 2e-24, "450 K": 3.2e-22}, "its_activation_energy_near_300_K_eV": 0.15}}, "agreement_between_methods": {"the_level_lies": {"in the gap's upper half": "HSE06, DD-r²SCAN, HISS and r²SCAN"}, "the_lower_barrier_on_the_curves_is": {"the electron's": "HSE06, DD-r²SCAN, HISS and r²SCAN"}, "the_electron's_capture_is": {"inverted": "HSE06, DD-r²SCAN, HISS and r²SCAN"}, "the_hole's_capture_is": {"inverted": "HSE06, DD-r²SCAN, HISS and r²SCAN"}, "range_of_λ_among_the_hybrids_as_percent_of_its_mean": 11}, "atoms_in_HSE06": {"orbital_that_takes_the_carrier": "By Löwdin's projections at x = 0.5 and one k-point, which can make like atoms differ, it has 42% on Au1 (mostly d), 12% on O2 (mostly p), 12% on O4 (mostly p), 11% on O1 (mostly p) and 9% on O3 (mostly p), and 1% on the half of the atoms that is furthest from the defect.", "bonds_and_near_distances_that_change_most_Å_from_-1_to_-2": ["O4–Au1 2.006 → 2.221", "Hf2–O4 2.299 → 2.182", "O1–Au1 1.940 → 2.052", "O3–Au1 1.977 → 2.087", "O2–Au1 1.965 → 2.071", "O3–Hf1 2.314 → 2.220"], "columns": "atom | place at x = 0, in Å from the defect's middle | move to x = 1, in Å | moments at x = 0 and 1, in μB | Bader charges likewise", "nearest_atoms": ["Au1 | 0.00 0.00 0.00 | 0.02 -0.03 -0.10 | 0.00 0.55 | 1.29 0.98", "O1 | -0.84 1.75 -0.08 | 0.01 0.09 0.03 | 0.00 0.09 | -1.17 -1.23", "O2 | -1.48 -0.94 -0.89 | -0.08 -0.09 -0.10 | 0.00 0.11 | -1.19 -1.24", "O3 | 1.00 -1.55 0.71 | 0.07 -0.04 0.09 | 0.00 0.07 | -1.24 -1.30", "O4 | 1.41 1.05 0.96 | 0.12 0.10 0.06 | 0.00 0.12 | -1.23 -1.31", "Hf1 | 2.13 -0.42 2.38 | -0.01 0.02 -0.02 | 0.00 0.00 | 2.76 2.76", "Hf2 | 2.50 2.61 -0.34 | -0.01 -0.02 0.03 | 0.00 0.01 | 2.77 2.77"]}, "curves_in_HSE06": {"columns": "x | Q in u½Å | the cell's energy in eV above its own minimum, of Au_Hf(-1) | of Au_Hf(-2). Brackets mark a point that the curve leaves out, as one charge's electrons are changing their state there or before it, and a dash one that wasn't obtained.", "points": ["-1.29 | -3.20 | 2.629 | –", "-0.98 | -2.43 | 1.424 | (4.040)", "-0.67 | -1.65 | 0.622 | (3.144)", "-0.35 | -0.86 | 0.159 | 2.048", "0.00 | 0.00 | 0.000 | 1.102", "0.25 | 0.62 | 0.074 | 0.607", "0.50 | 1.24 | 0.285 | 0.264", "0.75 | 1.86 | 0.616 | 0.065", "1.00 | 2.48 | 1.053 | 0.000", "1.37 | 3.39 | 1.855 | 0.130", "1.79 | 4.45 | 2.976 | 0.584", "2.25 | 5.58 | 4.315 | 1.381", "2.75 | 6.82 | (5.851) | 2.576"]}, "host_crystal": {"primitive_cell_Å": ["5.1136 0.0000 -0.0068", "0.0000 5.1816 0.0000", "-0.8647 0.0000 5.2237"], "supercell_matrix": [[-1, 2, -1], [1, 2, 1], [2, -1, -1]], "nearest_image_Å": 12.4, "means_over_directions_in_r²SCAN": {"optical_permittivity": 4.55, "static_permittivity": 17.6, "mean_longitudinal_optical_phonon_meV": 83}, "masses_of_one_band_and_valley_in_HSE06": {"electron": {"density_of_states": 1.6, "harmonic_mean": 1.3}, "hole": {"density_of_states": 3.1, "harmonic_mean": 2.7}}}, "run_times": ["HSE06 relaxation and search for lower electronic states in our DFT code, 3 runs (144 atoms): 28 to 32 s each on one H200.", "HSE06 in our DFT code: both charges' relaxations, the points of both curves, and the searches for lower electronic states (144 atoms): 224 s on one H200.", "HSE06 relaxation of the perfect supercell, and band edges in the primitive cell, in our DFT code (144 atoms): 19 s on one H200.", "HSE06 electron–phonon couplings with the band edges in our DFT code (144 atoms): 152 s on one H200.", "DD-r²SCAN in our DFT code: both charges' relaxations, the points of both curves, and the searches for lower electronic states (144 atoms): 263 s on one H200.", "DD-r²SCAN relaxation of the perfect supercell, and band edges in the primitive cell, in our DFT code (144 atoms): 17 s on one H200.", "HISS in our DFT code: both charges' relaxations, the points of both curves, and the searches for lower electronic states (144 atoms): 258 s on one H200.", "HISS relaxation of the perfect supercell, and band edges in the primitive cell, in our DFT code (144 atoms): 49 s on one H200.", "r²SCAN in our DFT code: both charges' relaxations, the points of both curves, and the searches for lower electronic states (144 atoms): 1,364 s on 32 vCPUs (Intel Xeon).", "r²SCAN relaxation of the perfect supercell, and band edges in the primitive cell, in our DFT code (144 atoms): 20 s on 32 vCPUs (AMD EPYC)."]}